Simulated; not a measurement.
{"formula": "ScPt2Au", "space_group": "I-4m2", "property": "Mössbauer parameters", "of": {"nucleus": "197Au"}, "method": {"name": "r²SCAN", "program": "dft", "known_error": "Those of linear gold(I) were 11 to 38% too small, and those of square-planar gold(III) up to 1.9 mm/s off, most of all where the measured one is near zero."}, "notes": ["Spin–orbit coupling is left out, which can move the gradients at and beside Pt and Au. In our tests it moved some heavy elements' by next to nothing, and Bi's in Bi₂Se₃ by over half."], "caution": "The crystal's structure or ground state is in some doubt; see the notes after the results.", "values": {"sites": {"Au": {"isomer_shift_mm_per_s": null, "quadrupole_splitting_mm_per_s": 1.5, "Vzz_1e21_V_per_m2": 14.2, "asymmetry": 0, "Vzz_axis": "along c"}}}, "structure": {"cell": {"a": 3.979, "c": 8.338}, "sites": [["Sc", "2a", 0, 0, 0], ["Pt", "2b", 0, 0, 0.5], ["Pt", "2c", 0, 0.5, 0.25], ["Au", "2d", 0, 0.5, 0.75]], "relaxed_in": "r²SCAN", "starting_structure": "a calculated one from the Alexandria database"}, "ground_state": {"method": "r²SCAN", "program": "dft", "energy_above_hull_meV_per_atom": 80, "magnetic_order": "none"}, "notes_on_the_results": {"notes": ["The parameters are for atoms at rest. Velocities are for the γ ray of 77.3 keV. The splitting has the sign of eQVzz, for the ground level's tabulated quadrupole moment Q of +547 mb (Stone, IAEA, INDC(NDS)-0833, 2021).", "At Au the isomer shift comes out as +2.13 mm/s.", "By Löwdin's projections in the DFT code, Au's d orbitals hold 9.61 electrons, and dxy + dx²−y² − (dxz + dyz)/2 − dz² is 0.00, with z along the axis of Vzz. These counts move charge from anions to cations, so they compare only between sites with like neighbours, and to about 0.03 electron. A positive imbalance makes Vzz more positive, but uneven p orbitals, which aren't counted, often outweigh it.", "The isomer shift is against a source in Pt, from the density at the nucleus by a straight line that is fitted to the measured shifts of 12 sites. It misses those by nearly a fifth of their range, so the shift isn't given as a value.", "The remaining notes are on the crystal's structure and ground state.", "Another structure of this formula, one from Alexandria in space group P4/mmm, lies 74 meV per atom below the crystal."]}, "run_times": {"this_property": ["r²SCAN single point with electric field gradients (4 atoms, 16,000 k-points): 2.8 min on 4 vCPUs (Intel Xeon).", "r²SCAN single point with electric field gradients on a coarser k-mesh as a check (4 atoms, 6,615 k-points): 2.1 min on 4 vCPUs (Intel Xeon).", "r²SCAN single point (4 atoms, 3,200 k-points): 16 s on 4 vCPUs (AMD EPYC).", "Together these used 21 vCPU-minutes."]}}